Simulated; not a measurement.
{"formula": "Cs2NaAlCl6", "space_group": "Fm-3m", "property": "relaxed structure and formation energy", "method": {"name": "r²SCAN+rVV10", "program": "dft"}, "notes": ["A learned potential took the relaxation's first steps, and DFT finished it. No distortion of lower symmetry was looked for, except any that an order of spins or orbitals brings, so the crystal may be unstable against one.", "The hull is built from a list of measured and predicted phases of these elements, in the same method. Most of those were relaxed by a learned potential and then loosely by DFT, which in a few left the potential's cell as it was.", "The formation energy is relative to bcc Cs, bcc Na, fcc Al and Cl₂ molecules.", "Our list of phases has no other structure of this formula, so none was compared.", "The relaxed crystal is itself among the listed phases, one from the Materials Project.", "The gap of a halide in r²SCAN+rVV10 is typically 25 to 35% too narrow, by our tests."], "values": {"formation_energy_eV_per_atom": -2.195, "energy_above_hull_meV_per_atom": 0, "cohesive_energy_eV_per_atom": 3.63, "band_gap_eV": 4.88, "gap_is_direct": true, "least_direct_gap_eV": 4.88, "density_g_per_cm3": 3.32, "volume_Å3_per_atom": 26.43, "magnetic_order": "none", "dimensions_of_bonding": 3, "is_polar": false, "nearest_neighbours_Å": {"Al–Cl": 2.34, "Na–Cl": 2.75, "Cs–Cl": 3.61}, "neighbours": {"Cs": "12 Cl at 3.61 Å [CsCl₁₂ cuboctahedron]", "Na": "6 Cl at 2.75 Å [NaCl₆ octahedron]", "Al": "6 Cl at 2.34 Å [AlCl₆ octahedron]", "Cl": "1 Al at 2.34 Å, 1 Na at 2.75 Å and 4 Cs at 3.61 Å"}, "lowest_mixture_of_other_formulas": [{"formula": "CsAlCl4", "space_group": "Pnma", "share_of_atoms": 0.6, "formation_energy_eV_per_atom": -2.144, "structure_is_from": "the Materials Project"}, {"formula": "CsCl", "space_group": "Pm-3m", "share_of_atoms": 0.2, "formation_energy_eV_per_atom": -2.341, "structure_is_from": "the Materials Project"}, {"formula": "NaCl", "space_group": "Fm-3m", "share_of_atoms": 0.2, "formation_energy_eV_per_atom": -2.147, "structure_is_from": "the Materials Project"}], "energy_above_that_mixture_meV_per_atom": -10}, "structure": {"cell": {"a": 10.187}, "sites": [["Cs", "8c", 0.25, 0.25, 0.25], ["Na", "4a", 0, 0, 0], ["Al", "4b", 0.5, 0.5, 0.5], ["Cl", "24e", 0.2704, 0, 0]], "relaxed_in": "r²SCAN+rVV10", "before_relaxation": {"source": "a calculated one from the Open Quantum Materials Database", "space_group": "Fm-3m", "cell": {"a": 10.318}, "sites": [["Cs", "8c", 0.25, 0.25, 0.25], ["Na", "4a", 0, 0, 0], ["Al", "4b", 0.5, 0.5, 0.5], ["Cl", "24e", 0.2714, 0, 0]]}}, "notes_on_the_results": {"notes": ["Through its 6 Cl, Na shares corners with 6 Al. Through its 6 Cl, Al shares corners with 6 Na. That count leaves out Cs.", "No moments survive from a start with parallel spins.", "The band gap is direct, at Γ."], "on_the_method": {"known_error": "On compounds with a large volume per atom in our tests, it missed measured formation enthalpies by 0.06 eV per atom and volumes by 1.7% on average. Its competing phases and elements may have used any of our builds. Put on one zero, their energies agreed within 0.13 meV per atom in nine of ten, but about one magnetic run in fifty ended in another state."}}, "run_times": {"relaxation_and_ground_state": ["The learned potential PET-MAD, first guess at the structure, which DFT may not use (10 atoms): 12 s on 4 vCPUs (AMD EPYC).", "r²SCAN+rVV10 single point, 2 runs (10 atoms): 6 s (5×5×5 k-mesh) and 8 s (4×4×4 k-mesh, spin-polarised) on 4 vCPUs (AMD EPYC).", "r²SCAN+rVV10 relaxation (10 atoms, 4×4×4 k-mesh, 5 steps): 11 s on 4 vCPUs (AMD EPYC).", "r²SCAN+rVV10 single point with band energies, 2 runs (10 atoms, 4×4×4 k-mesh): 6 s (bands at 2 k-points) and 7 s (bands at 20 k-points) on 4 vCPUs (AMD EPYC).", "Together these used 3.3 vCPU-minutes."]}}